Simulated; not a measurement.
{"formula": "TbNiSb", "space_group": "F-43m", "property": "infrared spectrum", "method": {"name": "r²SCAN, from the harmonic vibrations at Γ and the Born charges", "program": "our DFT code", "known_error": "In our tests of r²SCAN on 200 measured infrared and Raman lines of 41 crystals, half of the frequencies were within 1.6% and nine in ten within 7%, soft ones worst, but no intensity was compared with a measurement; none of those tests used our PAW files with 4f in the core."}, "notes": ["By symmetry, the optical modes are 2T2, seen in both Raman and infrared spectra.", "The lines are at their harmonic, transverse frequencies. Stability away from Γ wasn't calculated. Intensities are areas, averaged over directions and for a mole of the formula as it's written. A relative one has the largest as 100. Only the main shares of the kinetic energy are given.", "The values leave out spin–orbit coupling.", "The remaining notes are on the crystal's structure and ground state.", "Tb is calculated as trivalent, with its 4f electrons held in the core, so their moment and levels are left out. Its PAW file is pslibrary's, regenerated with an added f projector that was set by agreement with VASP.", "The ground state's values with spin–orbit coupling are our DFT code's without it, plus the changes that VASP finds in r²SCAN, since our DFT code can't add it with our PAW files that hold 4f electrons in the core."], "caution": "The crystal's structure or ground state is in some doubt; see the notes after the results.", "structure": {"cell": {"a": 6.333}, "sites": [["Tb", "4a", 0, 0, 0], ["Ni", "4c", 0.25, 0.25, 0.25], ["Sb", "4b", 0.5, 0.5, 0.5]], "relaxed_in": "r²SCAN", "starting_structure": "a measured one from the Crystallography Open Database"}, "values": {"infrared_active_lines": 2, "strongest_line_cm-1": 172, "its_intensity_km_per_mol": 330, "total_intensity_km_per_mol": 331, "highest_polar_longitudinal_frequency_cm-1": 186, "lines": [{"frequency_cm-1": 161, "symmetry": "T2", "relative_intensity": 0, "raman_active": true, "kinetic_energy": "Sb 64%, Tb 26%"}, {"frequency_cm-1": 172, "symmetry": "T2", "relative_intensity": 100, "raman_active": true, "kinetic_energy": "Ni 72%, Tb 28%"}]}, "ground_state": {"method": "r²SCAN", "program": "our DFT code", "energy_above_hull_meV_per_atom": 0, "magnetic_order_without_4f_moments": "none"}, "notes_on_the_results": {"notes": ["The Born charges, as means over directions and each element's atoms, are 2.08 for Tb, −2.24 for Ni and 0.17 for Sb. A flat surface's strongest phonon polariton, at which the permittivity is −1, lies at 186 cm⁻¹.", "The remaining notes are on the crystal's structure and ground state.", "Learned potentials relaxed some other structures of this formula and put them higher, and DFT didn't calculate them, so one may still be lower.", "Without spin–orbit coupling, a narrow gap in r²SCAN of a compound of Sb, Te, Hg or Tl can be too wide as well as too narrow."]}, "run_times": {"this_property": ["Our DFT code, r²SCAN DFPT Γ-point phonons, permittivity and Born charges with their ground state (3 atoms, 7×7×7 k-mesh, 10×10×10 non-uniform k-mesh for the field's response in a reduced basis): 3.6 min on 4 vCPUs (Intel Xeon)."]}}